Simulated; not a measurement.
{"formula": "LaZn3", "space_group": "Cmcm", "property": "electric field gradients and quadrupole couplings", "method": {"name": "r²SCAN", "program": "dft", "known_error": "In our tests on 74 crystals, 83 quadrupole couplings of various elements lay typically 10% from the measured ones, and within 25% four times in five, though small ones can be far off."}, "notes": ["The gradients are for atoms at rest. Vzz is the tensor's principal value of largest size. A coupling is the size of eQVzz/h, for the isotope's tabulated quadrupole moment Q (Stone, IAEA, INDC(NDS)-0833, 2021). A site's number counts its element's sites in the structure's order."], "caution": "Some of these results are doubtful; see the notes after them.", "structure": {"cell": {"a": 4.643, "b": 10.471, "c": 6.609}, "sites": [["La", "4c", 0, 0.1008, 0.25], ["Zn", "4c", 0, 0.7972, 0.25], ["Zn", "8f", 0, 0.3812, 0.0614]], "relaxed_in": "r²SCAN", "starting_structure": "a calculated one from the Alexandria database"}, "values": {"sites": {"La": {"Vzz_1e21_V_per_m2": 6.99, "asymmetry": 0.64, "Vzz_axis": "along c", "isotope": "139La", "quadrupole_coupling_size_MHz": 34.8, "highest_NQR_line_MHz": 7.14}, "Zn1": {"Vzz_1e21_V_per_m2": -0.77, "asymmetry": 0.2, "isotope": "67Zn", "quadrupole_coupling_size_MHz": 2.27, "highest_NQR_line_MHz": 0.675}, "Zn2": {"Vzz_1e21_V_per_m2": -1.78, "asymmetry": 0.59, "isotope": "67Zn", "quadrupole_coupling_size_MHz": 5.25, "highest_NQR_line_MHz": 1.49}}}, "ground_state": {"method": "r²SCAN", "program": "dft", "energy_above_hull_meV_per_atom": 21, "magnetic_order": "none"}, "notes_on_the_results": {"notes": ["At Zn1 and Zn2, a coarser mesh of k-points may change the gradient by up to a quarter, or by 0.04 × 10²¹ V/m² where it is small.", "The remaining notes are on the crystal's structure and ground state.", "Learned potentials relaxed some other structures of this formula and put them higher, and DFT didn't calculate them, so one may still be lower."]}, "run_times": {"this_property": ["r²SCAN single point with electric field gradients, 2 runs (8 atoms): 16 s (1,120 k-points) and 29 s (2,560 k-points) on 16 vCPUs (AMD EPYC)."]}}